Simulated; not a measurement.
{"formula": "Nb3Fe8Al", "space_group": "R3m", "property": "orbital make-up of the electronic states", "method": {"name": "r²SCAN, with Löwdin's projections of the states", "program": "our DFT code", "known_error": "In our tests on 61 crystals, our DFT code and VASP agreed within 0.05 eV on a centre and 1 point on a share nine times in ten, but another choice of orbitals often changes a share by 10 to 60% of itself, and typically moves a centre by 0.1 eV, or by 0.3 for an early metal's d and 0.7 for a metal's p."}, "notes": ["Our DFT code projects the states on free atoms' orbitals, made orthogonal by Löwdin's method, and our own script averages over energy, so counts and shares are approximate.", "A shell's centre is the mean energy of the middle 80% of its filled states, over all its element's atoms, and its marks are the means around their 10% and 90% points. Its count includes its share of the bonds, so a formally empty shell has one too.", "Energies are from the Fermi level, and states are counted down to −12 eV, or −17 for Nb 4d and Al 3p. A shell may have gaps between its marks, so its centre is a mean and needn't be a level. Weight in a distant band can pull a mark far out, and the centre too.", "Densities of states are of both spins, and are converged to about 5%, except beside narrow peaks and in dips. Those at the Fermi level are averaged over about 0.1 eV, so beside a steep edge they take in its tail.", "The rest of the states lies in shells that aren't named, such as most elements' outer s, or in no orbital, as between the atoms. Most metals' empty p shells aren't projected on, so their neighbours' counts and shares take in part of that weight.", "The remaining notes are on the crystal's structure and ground state.", "r²SCAN puts the magnetic metals Cr, Fe and Co too low in energy beside many of their compounds, so one that has been made can seem unstable, most of all where that element is among its competing phases.", "r²SCAN can give a metal moments that are too large, or that the real one lacks, and can choose the wrong order."], "structure": {"cell": {"a": 4.831, "c": 23.722}, "sites": [["Nb", "3a", 0, 0, 0], ["Nb", "3a", 0, 0, 0.1268], ["Nb", "3a", 0, 0, 0.5043], ["Fe", "3a", 0, 0, 0.3144], ["Fe", "3a", 0, 0, 0.8145], ["Fe", "9b", 0.167, 0.833, 0.3972], ["Fe", "9b", 0.1671, 0.8329, 0.8984], ["Al", "3a", 0, 0, 0.6277]], "relaxed_in": "r²SCAN", "starting_structure": "a calculated one from the Alexandria database"}, "values": {"filled_shells": {"Nb 4d": {"electrons_per_atom": 4.3, "centre_eV": -2.55, "lower_mark_eV": -4.8, "upper_mark_eV": -0.6}, "Fe 3d": {"electrons_per_atom": 6.8, "centre_eV": -2.63, "lower_mark_eV": -4.5, "upper_mark_eV": -0.9}, "Al 3p": {"electrons_per_atom": 2.6, "centre_eV": -3.6, "lower_mark_eV": -6.1, "upper_mark_eV": -1.0}}, "states_at_the_fermi_level_per_eV_per_atom": 0.74, "mean_states_per_eV_per_atom_in_ranges_from_the_fermi_level": {"−1.5 to 0 eV": 0.97, "−0.3 to 0 eV": 0.74, "0 to 0.3 eV": 0.79, "0 to 1.5 eV": 0.9}, "shares_at_the_fermi_level_percent": {"Fe 3d": 48, "Nb 4d": 42, "Al 3p": 3, "the rest": 8}, "states_at_the_fermi_level_per_eV_per_atom_of_its_element": {"Nb 4d": 1.23, "Fe 3d": 0.53, "Al 3p": 0.25}}, "ground_state": {"method": "r²SCAN", "program": "our DFT code", "energy_above_hull_meV_per_atom": 29, "magnetic_order": "ferrimagnetic"}, "notes_on_the_results": {"notes": ["Within 1.5 eV of the Fermi level the density of states, per eV and atom and averaged over about 0.1 eV, is highest (1.67) at the lower end of that range. Within 1.5 eV of the Fermi level it is lowest (0.42) at −0.45 eV."]}, "run_times": {"this_property": ["Our DFT code, r²SCAN single point with density of states (12 atoms, 9×9×9 k-mesh, 16×16×16 k-mesh for the density of states, spin-polarised): 2.6 min on 16 vCPUs (AMD EPYC)."]}}